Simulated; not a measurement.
{"property": "how strain changes a point defect's energies", "host": "zinc-blende GaAs", "formula": "GaAs", "defect": "Ga on a site of As paired with Se on a site of As", "symbol": "Ga_As–Se_As", "method": "Plane-wave PAW DFT, in a supercell of 256 sites with one k-point away from Γ, Gaussian smearing of 0.01 eV and no symmetry, at 0 K and without vibrations, dispersion or spin–orbit coupling. Each charge starts from its own lowest site, structure and spin, which a search of many sites, rebonded shapes and random moves had found in r²SCAN and HSE06, without strain and with an older build. Other low shapes or spins were tried again here, and any that came lower was taken. HSE06 relaxed the atoms to 0.005 eV/Å without strain, and to 0.01 at each strain of the series. DD-r²SCAN, r²SCAN and HSEsol each moved the atoms again, without strain. Each method has its own lattice and elastic constants, and its cutoff's middle is 390 eV in HSE06, 450 eV in DD-r²SCAN, 450 eV in r²SCAN and 570 eV in HSEsol. DD-r²SCAN is a dielectric-dependent global hybrid on r²SCAN, whose 8.6% of exact exchange is the inverse of r²SCAN's optical permittivity. G₀W₀ gives only the slope of the host's gap, on r²SCAN's orbitals and lattice and among 6×6×6 k-points, and warned that its gap or screening isn't converged. Each relaxed cell was searched for lower electronic states, with an open shell's net spin held. A strained one starts from the unstrained structure and magnetic order, so another form may come lower under strain. Dipoles come from the stress less the perfect supercell's, averaged over the defect's own symmetry. Charged formation energies have Kumagai and Oba's correction, with r²SCAN's static permittivity and its slope in the strain. Their dipoles take the band edge's own slope, in place of the program's estimated offset.", "known_error": "Against measurements, and as a share of their mean size, HSE06 missed the volumes of 12 dopants in Si, Ge, GaAs and diamond by 20% on average, the pressure shifts of 16 levels in Si, Ge, GaAs and InP by 19%, and the traceless dipoles of 6 defects in Si and diamond by 26%, with every clear sign right. Most of those levels' shifts are largely the band's own. No other host was checked, and so no oxide or nitride.", "definitions": "Strain and stress are positive in tension. The conventional cell's a lies along x and its b in the plane of x and y, and tensors are listed as xx, yy, zz, yz, xz and xy. The elastic dipole is minus the formation energy's slope in the strain, with the atoms' chemical potentials fixed. The relaxation volume is that energy's slope in the pressure, where 1 Å³ is 6.24 meV/GPa. It's the crystal's change of volume at a fixed number of sites. An atom's listed neighbours are only its nearest, and may leave out bonds that are over about a tenth longer. A charged defect's values depend on where its electrons go, and have the Fermi level tied to the valence band's top unless they name the conduction band. Where a strain splits either edge, dipoles and slopes take its mean, while the series takes the highest valence state and the lowest conduction one. Under biaxial strain the crystal is a film on the named plane with a free face, and under uniaxial stress a bar along the named direction with free sides, both by linear elasticity. Slopes are for the printed orientation under each equivalent plane or direction. The series takes at each sign the one that lowers the energy most, as if the defect could turn. Each charge is oriented and turned by itself, so the difference of two charges' printed slopes needn't be a level's.", "notes": ["At the charge +1: Another spin lay close in the search, so the spin is uncertain.", "r²SCAN has no value for the charge +1, since an atom moved 0.39 Å from HSE06's structure.", "At a biaxial strain of -2% in HSE06, the charge +1 may have changed its form, as an atom moved 0.45 Å.", "At a biaxial strain of -1% in HSE06, the charge +1 may have changed its form, as an atom moved 0.42 Å and its energy is 21 meV higher than the stresses account for.", "At a uniaxial strain of -1% in HSE06, the charge +1 may have changed its form, as an atom moved 0.42 Å and its energy is 22 meV higher than the stresses account for."], "host_crystal": {"space_group": "F-43m", "a_b_c_Å": {"HSE06": [5.684, 5.684, 5.684], "DD-r²SCAN": [5.658, 5.658, 5.658], "r²SCAN": [5.668, 5.668, 5.668], "HSEsol": [5.63, 5.63, 5.63]}, "volume_per_atom_Å3": {"HSE06": 22.95, "DD-r²SCAN": 22.64, "r²SCAN": 22.76, "HSEsol": 22.31}, "bulk_modulus_GPa": {"HSE06": 72, "DD-r²SCAN": 75, "r²SCAN": 72, "HSEsol": 78}, "elastic_constants_in_HSE06_GPa": {"C11": 117, "C12": 50, "C44": 60}, "band_gap_eV": {"HSE06": 1.28, "DD-r²SCAN": 1.4, "r²SCAN": 0.96, "HSEsol": 1.42}, "gap_under_pressure_meV_per_GPa": {"HSE06": 117.0, "DD-r²SCAN": 113.9, "r²SCAN": 110.7, "HSEsol": 110.2, "G₀W₀": 123.9}, "dipole_to_add_per_unit_charge_for_the_conduction_band_in_HSE06_eV": [8.4, 8.4, 8.4, 0.0, 0.0, 0.0]}, "states": [{"charge": 1, "net_spin_μB": 0, "structure_in_HSE06": {"point_group_within_0.04_Å": "1", "in_words": "One Se has 4 Ga at 2.54 to 2.58 Å, and lies on a site of As, which in the perfect crystal has 4 neighbours at a mean 2.46 Å. One Ga has 3 Ga at 2.40 to 2.41 Å, and lies 0.24 Å from a site of As, which in the perfect crystal has 4 neighbours at a mean 2.46 Å. The host's other largest moves are Ga by 0.36 Å.", "nearest_atoms_Å": ["Se 1.53 1.38 -0.05", "Ga -1.53 -1.38 0.05", "Ga 0.07 -0.19 1.39", "Ga -2.76 -0.13 -1.58", "Ga -2.74 -3.02 1.34", "Ga 2.98 -0.12 -1.50", "Ga 2.98 2.83 1.43", "Ga 0.00 2.81 -1.55", "Ga 0.25 -3.17 -1.68"]}, "Bader_charges_and_volumes_in_HSE06": "Se -0.85 e and 31.1 Å³; Ga +0.03 e and 24.3 Å³; the perfect host's As -0.82 e and 29.4 Å³; the perfect host's Ga +0.82 e and 16.5 Å³", "elastic_dipole_eV": {"HSE06": [5.1, 5.5, 6.2, -2.6, 3.0, 2.8], "DD-r²SCAN": [3.7, 4.7, 5.7, -2.8, 3.5, 3.7], "HSEsol": [4.4, 5.1, 5.8, -2.9, 3.5, 3.5]}, "relaxation_volume_Å3": {"HSE06": 12.5, "DD-r²SCAN": 10.1, "HSEsol": 10.4}, "relaxation_volume_with_the_Fermi_level_at_the_conduction_band_Å3": {"HSE06": 31.2, "DD-r²SCAN": 28.3, "HSEsol": 28.1}, "slopes_of_the_formation_energy": {"meV_per_%_of_biaxial_strain": {"(0 0 1)": {"HSE06": -54, "DD-r²SCAN": -36, "HSEsol": -43}, "(0 1 0)": {"HSE06": -66, "DD-r²SCAN": -54, "HSEsol": -56}, "(1 0 0)": {"HSE06": -74, "DD-r²SCAN": -72, "HSEsol": -70}}, "meV_per_%_of_strain_under_uniaxial_stress": {"[1 1 0]": {"HSE06": -55, "DD-r²SCAN": -56, "HSEsol": -56}, "[1 -1 0]": {"HSE06": 3, "DD-r²SCAN": 21, "HSEsol": 14}, "[1 0 -1]": {"HSE06": -2, "DD-r²SCAN": 9, "HSEsol": 8}, "[0 1 1]": {"HSE06": -10, "DD-r²SCAN": -8, "HSEsol": -4}, "[0 1 -1], [1 0 1]": {"HSE06": -62, "DD-r²SCAN": -63, "HSEsol": -64}}}}, {"charge": 0, "net_spin_μB": 1, "structure_in_HSE06": {"point_group_within_0.04_Å": "1", "in_words": "One Se has 4 Ga at 2.52 to 2.62 Å, and lies on a site of As, which in the perfect crystal has 4 neighbours at a mean 2.46 Å. One Ga has 4 Ga at 2.39 to 2.55 Å, and lies on a site of As, which in the perfect crystal has 4 neighbours at a mean 2.46 Å. The largest moments, in μB, are 0.22 on Ga and 0.21 on Ga.", "nearest_atoms_Å": ["Ga -1.43 -1.47 0.00", "Se 1.43 1.47 0.00", "Ga -0.15 -0.05 1.44", "Ga -0.08 -2.79 -1.47", "Ga -2.91 -2.77 1.38", "Ga 2.88 2.92 1.47", "Ga -0.08 2.90 -1.47", "Ga -2.93 0.00 -1.45", "Ga 2.86 -0.05 -1.49"]}, "Bader_charges_and_volumes_in_HSE06": "Se -0.85 e and 31.2 Å³; Ga -0.02 e and 22.7 Å³", "elastic_dipole_eV": {"HSE06": [3.9, 2.9, 4.5, 2.0, -1.6, 2.0], "DD-r²SCAN": [3.5, 2.6, 4.4, 2.0, -1.6, 2.3], "r²SCAN": [3.2, 2.3, 4.5, 1.7, -1.4, 2.5], "HSEsol": [3.5, 2.5, 4.4, 2.1, -1.6, 2.3]}, "relaxation_volume_Å3": {"HSE06": 8.4, "DD-r²SCAN": 7.5, "r²SCAN": 7.4, "HSEsol": 7.2}, "slopes_of_the_formation_energy": {"meV_per_%_of_biaxial_strain": {"(0 0 1)": {"HSE06": -30, "DD-r²SCAN": -24, "r²SCAN": -16, "HSEsol": -22}, "(0 1 0)": {"HSE06": -59, "DD-r²SCAN": -57, "r²SCAN": -58, "HSEsol": -57}, "(1 0 0)": {"HSE06": -42, "DD-r²SCAN": -40, "r²SCAN": -41, "HSEsol": -38}}, "meV_per_%_of_strain_under_uniaxial_stress": {"[1 1 0]": {"HSE06": -35, "DD-r²SCAN": -35, "r²SCAN": -33, "HSEsol": -34}, "[1 -1 0]": {"HSE06": 6, "DD-r²SCAN": 11, "r²SCAN": 17, "HSEsol": 13}, "[1 0 -1]": {"HSE06": -45, "DD-r²SCAN": -44, "r²SCAN": -42, "HSEsol": -44}, "[0 1 1]": {"HSE06": -41, "DD-r²SCAN": -40, "r²SCAN": -37, "HSEsol": -40}, "[0 1 -1]": {"HSE06": 0, "DD-r²SCAN": 0, "r²SCAN": -3, "HSEsol": 2}, "[1 0 1]": {"HSE06": -13, "DD-r²SCAN": -12, "r²SCAN": -14, "HSEsol": -12}}}}, {"charge": -1, "net_spin_μB": 0, "structure_in_HSE06": {"point_group_within_0.04_Å": "m", "in_words": "One Se has 4 Ga at 2.51 to 2.66 Å, and lies on a site of As, which in the perfect crystal has 4 neighbours at a mean 2.46 Å. One Ga has 4 Ga at 2.37 to 2.39 Å, and lies on a site of As, which in the perfect crystal has 4 neighbours at a mean 2.46 Å.", "nearest_atoms_Å": ["Se 1.45 1.44 0.02", "Ga -1.45 -1.45 -0.02", "Ga -0.05 -2.83 -1.35", "Ga -2.83 -0.05 -1.35", "Ga -0.14 -0.14 1.46", "Ga -2.79 -2.79 1.41", "Ga 2.89 2.89 1.48", "Ga 2.87 -0.07 -1.46", "Ga -0.07 2.87 -1.46"]}, "Bader_charges_and_volumes_in_HSE06": "Se -0.85 e and 31.3 Å³; Ga -0.02 e and 21.6 Å³", "elastic_dipole_eV": {"HSE06": [3.8, 3.8, 4.3, -0.2, -0.2, -0.2], "DD-r²SCAN": [3.6, 3.6, 4.1, -0.2, -0.2, -0.2], "r²SCAN": [3.4, 3.4, 3.9, -0.2, -0.2, -0.2], "HSEsol": [3.5, 3.5, 4.0, -0.2, -0.2, -0.2]}, "relaxation_volume_Å3": {"HSE06": 8.8, "DD-r²SCAN": 8.1, "r²SCAN": 7.9, "HSEsol": 7.5}, "relaxation_volume_with_the_Fermi_level_at_the_conduction_band_Å3": {"HSE06": -9.9, "DD-r²SCAN": -10.2, "r²SCAN": -9.9, "HSEsol": -10.1}, "slopes_of_the_formation_energy": {"meV_per_%_of_biaxial_strain": {"(0 0 1)": {"HSE06": -39, "DD-r²SCAN": -37, "r²SCAN": -35, "HSEsol": -34}, "(0 1 0), (1 0 0)": {"HSE06": -49, "DD-r²SCAN": -46, "r²SCAN": -44, "HSEsol": -44}}, "meV_per_%_of_strain_under_uniaxial_stress": {"[1 1 0]": {"HSE06": -18, "DD-r²SCAN": -16, "r²SCAN": -15, "HSEsol": -15}, "[1 -1 0]": {"HSE06": -21, "DD-r²SCAN": -20, "r²SCAN": -19, "HSEsol": -19}, "[1 0 -1], [0 1 -1]": {"HSE06": -26, "DD-r²SCAN": -24, "r²SCAN": -23, "HSEsol": -23}, "[0 1 1], [1 0 1]": {"HSE06": -22, "DD-r²SCAN": -21, "r²SCAN": -20, "HSEsol": -20}}}}], "levels": [{"transition": "(+1/0)", "above_the_valence_band_eV": {"HSE06": 0.23, "DD-r²SCAN": 0.14, "HSEsol": 0.18}, "growth_of_its_distance_from_the_valence_band_meV_per_GPa": {"HSE06": -25, "DD-r²SCAN": -16, "HSEsol": -20}, "growth_of_its_distance_from_the_conduction_band_meV_per_GPa": {"HSE06": 142, "DD-r²SCAN": 130, "HSEsol": 130}}, {"transition": "(0/-1)", "above_the_valence_band_eV": {"HSE06": 0.5, "DD-r²SCAN": 0.5, "r²SCAN": 0.32, "HSEsol": 0.46}, "growth_of_its_distance_from_the_valence_band_meV_per_GPa": {"HSE06": 3, "DD-r²SCAN": 3, "r²SCAN": 3, "HSEsol": 2}, "growth_of_its_distance_from_the_conduction_band_meV_per_GPa": {"HSE06": 114, "DD-r²SCAN": 111, "r²SCAN": 108, "HSEsol": 108}}], "agreement_of_the_methods": "Each of the defect's volumes and slopes has 3 to 4 methods. Of the 30 that aren't close to zero, they differ on the sign of 1 (the uniaxial slope for the charge +1 on [1 0 -1]), and their range is a median 11% of the largest size. They agree on the order of the charges' volumes.", "series_in_HSE06": {"hydrostatic_pressure": {"volume_change_%": [-1.5, 0.0, 1.5], "pressure_GPa": [1.12, 0.0, -1.04], "band_gap_eV": [1.413, 1.285, 1.158], "charge_+1": {"change_in_formation_energy_meV": [80, 0, -85], "the_same_at_the_conduction_band_meV": [209, 0, -212], "mean_distance_from_Se_to_its_4_nearest_Ga_Å": [2.541, 2.557, 2.572], "mean_distance_from_Ga_to_its_3_nearest_Ga_Å": [2.392, 2.401, 2.411]}, "charge_0": {"change_in_formation_energy_meV": [56, 0, -58], "mean_distance_from_Se_to_its_4_nearest_Ga_Å": [2.548, 2.563, 2.578], "mean_distance_from_Ga_to_its_4_nearest_Ga_Å": [2.424, 2.438, 2.451]}, "charge_-1": {"change_in_formation_energy_meV": [59, 0, -62], "mean_distance_from_Se_to_its_4_nearest_Ga_Å": [2.555, 2.57, 2.585], "mean_distance_from_Ga_to_its_4_nearest_Ga_Å": [2.365, 2.376, 2.388]}, "(+1/0)_above_the_valence_band_eV": [0.202, 0.227, 0.254], "(0/-1)_above_the_valence_band_eV": [0.5, 0.497, 0.492]}, "biaxial_strain_on_(0 0 1)_unless_another_is_named": {"strain_%": [-2.0, -1.0, 0.0, 1.0, 2.0], "stress_GPa": [-2.67, -1.29, 0.0, 1.2, 2.32], "volume_change_per_unit_strain": 1.15, "band_gap_eV": [1.392, 1.342, 1.285, 1.114, 0.947], "rise_of_the_valence_top_beyond_its_mean_slope_meV": [82, 39, 0, 72, 141], "what_spin–orbit_coupling_would_add_to_that_rise_meV": [1, 1, 0, -29, -48], "charge_+1": {"plane": ["(0 0 1)", "(0 0 1)", null, "(1 0 0)", "(1 0 0)"], "change_in_formation_energy_meV": [33, 55, 0, -14, -49], "the_same_at_the_conduction_band_meV": [140, 113, 0, -184, -387], "mean_distance_from_Se_to_its_4_nearest_Ga_Å": [2.538, 2.549, 2.557, 2.57, 2.583], "mean_distance_from_Ga_to_its_3_nearest_Ga_Å": [2.437, 2.448, 2.401, 2.411, 2.422]}, "charge_0": {"plane": ["(0 0 1)", "(0 0 1)", null, "(0 1 0)", "(0 1 0)"], "change_in_formation_energy_meV": [-8, 6, 0, -69, -153], "mean_distance_from_Se_to_its_4_nearest_Ga_Å": [2.543, 2.554, 2.563, 2.577, 2.593], "mean_distance_from_Ga_to_its_4_nearest_Ga_Å": [2.411, 2.421, 2.438, 2.445, 2.452]}, "charge_-1": {"plane": ["(0 0 1)", "(0 0 1)", null, "(0 1 0)", "(0 1 0)"], "change_in_formation_energy_meV": [-15, -2, 0, -124, -250], "mean_distance_from_Se_to_its_4_nearest_Ga_Å": [2.548, 2.559, 2.57, 2.583, 2.595], "mean_distance_from_Ga_to_its_4_nearest_Ga_Å": [2.36, 2.368, 2.376, 2.385, 2.395]}, "(+1/0)_above_the_valence_band_eV": [0.186, 0.177, 0.227, 0.171, 0.123], "(0/-1)_above_the_valence_band_eV": [0.49, 0.489, 0.497, 0.442, 0.4]}, "uniaxial_stress_along_[1 1 0]_unless_another_is_named": {"strain_%": [-1.0, 0.0, 1.0], "stress_GPa": [-1.25, 0.0, 1.19], "volume_change_per_unit_strain": 0.56, "band_gap_eV": [1.27, 1.285, 1.2], "rise_of_the_valence_top_beyond_its_mean_slope_meV": [59, 0, 34], "what_spin–orbit_coupling_would_add_to_that_rise_meV": [-24, 0, -7], "charge_+1": {"direction": ["[1 -1 0]", null, "[0 1 -1]"], "change_in_formation_energy_meV": [22, 0, -28], "the_same_at_the_conduction_band_meV": [7, 0, -113], "mean_distance_from_Se_to_its_4_nearest_Ga_Å": [2.555, 2.557, 2.563], "mean_distance_from_Ga_to_its_3_nearest_Ga_Å": [2.454, 2.401, 2.408]}, "charge_0": {"direction": ["[1 -1 0]", null, "[1 0 -1]"], "change_in_formation_energy_meV": [-28, 0, -45], "mean_distance_from_Se_to_its_4_nearest_Ga_Å": [2.56, 2.563, 2.569], "mean_distance_from_Ga_to_its_4_nearest_Ga_Å": [2.425, 2.438, 2.442]}, "charge_-1": {"direction": ["[1 1 0]", null, "[1 0 -1]"], "change_in_formation_energy_meV": [-43, 0, -62], "mean_distance_from_Se_to_its_4_nearest_Ga_Å": [2.565, 2.57, 2.577], "mean_distance_from_Ga_to_its_4_nearest_Ga_Å": [2.372, 2.376, 2.381]}, "(+1/0)_above_the_valence_band_eV": [0.176, 0.227, 0.209], "(0/-1)_above_the_valence_band_eV": [0.482, 0.497, 0.48]}}, "run_times": ["r²SCAN relaxation and search for lower states of the perfect supercell, in the DFT code (256 atoms): 281 s on 32 vCPUs (AMD EPYC).", "r²SCAN relaxation, in the DFT code (256 atoms): 565 s on 32 vCPUs (AMD EPYC 9755).", "r²SCAN relaxation, in the DFT code (256 atoms): 1,364 s on 16 vCPUs (Intel Xeon 6975P-C).", "HSE06 relaxation and search for lower states of the perfect supercell, in the DFT code (256 atoms): 90 s on one H200.", "HSE06 relaxation, in the DFT code, 2 runs (256 atoms): 44 to 61 s each on one H100.", "HSE06 relaxation and search for lower states, in the DFT code, 3 runs (256 atoms): 106 to 122 s each on one H100.", "HSE06 relaxations and searches for lower states under strain of the perfect supercell, in the DFT code, 8 runs (256 atoms): 166 to 315 s each on one H200.", "HSE06 relaxations and searches for lower states under strain, in the DFT code, 3 runs (256 atoms): 777 to 935 s each on one H100.", "DD-r²SCAN relaxation and search for lower states of the perfect supercell, in the DFT code (256 atoms): 122 s on one H200.", "DD-r²SCAN relaxation and search for lower states, in the DFT code, 3 runs (256 atoms): 141 to 180 s each on one H100.", "r²SCAN relaxation and search for lower states, in the DFT code, 3 runs (256 atoms): 505 to 3,231 s each on 32 vCPUs (AMD EPYC 9755, Intel Xeon 6975P-C).", "HSEsol relaxation and search for lower states of the perfect supercell, in the DFT code (256 atoms): 162 s on one H100.", "HSEsol relaxation and search for lower states, in the DFT code, 3 runs (256 atoms): 185 to 237 s each on one H100."]}